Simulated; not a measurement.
{"formula": "Sr3H5At", "space_group": "Cmcm", "property": "spin–orbit splittings at the band edges", "method": {"name": "r²SCAN with spin–orbit coupling", "program": "dft", "known_error": "In our tests on 11 semiconductors with no atom heavier than tellurium, r²SCAN's split-off energies were typically 5% under the measured ones (in Carrier and Wei, arXiv:cond-mat/0403409), while its gaps are usually too narrow, and its spin splittings have had only one test against measurement (Sakano et al., arXiv:1205.3005)."}, "notes": ["The bands, and so the gap, were made self-consistent with spin–orbit coupling, with no atom moved.", "The crystal has an inversion, which with time reversal keeps every level twofold, so no band's spins are split.", "Coordinates of k are in the reciprocal axes of the conventional cell.", "The remaining notes are on the crystal's structure and ground state.", "Nearly all the compounds of At from which the hull is built are copies of like elements' compounds, so a missing competing phase is likelier than usual.", "Spin–orbit coupling, left out unless a result names it, is strong in At. In our r²SCAN tests it raised four astatides' formation energies by 0.2 eV per At atom, lowered KAtF₄'s by as much, and narrowed the astatides' gaps by up to 0.9 eV.", "The gap in r²SCAN is typically 20 to 30% too narrow, by our tests."], "values": {"r²SCAN_gap_without_the_coupling_eV": 2.86, "r²SCAN_gap_with_the_coupling_eV": 2.84, "valence_top_at": "zone-boundary point k = (0, 1, 0)", "conduction_bottom_at": "near k = (0.45, 1, 0)", "valence_spin_splitting_meV": 0, "valence_spin_splitting_coefficient_α_eV_Å": 0, "conduction_spin_splitting_meV": 0, "conduction_spin_splitting_coefficient_α_eV_Å": 0}, "structure": {"cell": {"a": 4.114, "b": 13.344, "c": 12.208}, "sites": [["Sr", "4c", 0, 0.0851, 0.25], ["Sr", "8f", 0, 0.3756, 0.0295], ["H", "4a", 0, 0, 0], ["H", "8f", 0, 0.1919, 0.0638], ["H", "8f", 0, 0.4621, 0.6436], ["At", "4c", 0, 0.8154, 0.25]], "relaxed_in": "r²SCAN", "starting_structure": "a guess, made by putting other elements into another crystal's structure, with its cell estimated from like compounds, by learned potentials and a fit to DFT's volumes"}, "ground_state": {"method": "r²SCAN", "program": "dft", "energy_above_hull_meV_per_atom": 23, "magnetic_order": "none"}, "notes_on_the_results": {"notes": ["Without the coupling, neither edge is a threefold level that lies clear of the other bands, so no split-off energy is given."]}, "run_times": {"this_property": ["r²SCAN+SOC single point with band energies (18 atoms, 40 k-points, with a search for the band edges over many further k-points): 7.1 min on 16 vCPUs (Intel Xeon)."]}}